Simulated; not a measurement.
{"material": "Pm-3m LaAlO₃(110), distorted by relaxation, on Fm-3m Pd(110)", "what": "A dielectric film's permittivity, and the inverse capacitance of its ideal interface, calculated in r²SCAN+rVV10", "check_against_measurements": "The interface capacitance from this method failed its check against measurements, so it is only an ideal, abrupt interface's and shouldn't be taken for a real device's. On six measured capacitors it did worse than guessing, being about 60 m²/F too low for two of amorphous Al₂O₃, for which sapphire stood in, and from 7 too low to 9 too high for the others. The permittivities were far better than guessing, but also missed the bars that were set beforehand: the static one through a few crystals with soft modes, and the electronic one narrowly.", "cell": {"method": "Both lattices are from r²SCAN+rVV10 in VASP, and the electrode is strained to fit the film. This is the pair's smallest fit, whose faces needn't be those that would grow. The learned potential PET-MAD, with D3's dispersion, relaxed 32 placings and chose the endings and how the two lie. r²SCAN+rVV10 in our DFT code then relaxed the stack to 0.01 eV/Å, within any symmetry that it nearly had, and with the electrode's last 3 Å held where that potential left it. The DFT runs have no spin. It wasn't searched for unstable modes, and nothing tests whether the two would react.", "film": {"bulk_lattice_lengths_A": [3.775, 3.775, 3.775], "atoms": 40, "thickness_between_outer_atoms_A": 20.7, "plane_at_the_interface_before_relaxing": "1 O"}, "electrode": {"bulk_lattice_lengths_A": [3.897, 3.897, 3.897], "atoms": 14, "thickness_between_outer_atoms_A": 8.6, "plane_at_the_interface_before_relaxing": "2 Pd", "strain_in_the_plane": "−3.1% and −3.1%"}, "shortest_distance_across": "1.99 Å, from the electrode's Pd to the film's O"}, "warnings": ["Some of these results are doubtful; see the notes after them."], "definitions": "The permittivity is along the film's normal. For a film of thickness t, 1/C per area is t/(ε ε₀) plus this one interface's inverse capacitance, and a capacitor's other interface adds its own. t counts from where the film would begin if all its atoms had the density of its middle, and each Å by which that plane is moved into the film adds 11.29/ε m²/F. A negative value only means that the film acts thinner than t. The added oxide thickness is the same quantity in Å of SiO₂. The electrode's imperfect screening is included. A small part of that, the Fermi level's rise within its bands, was worked out from its levels outside the program. Here t counts from 1.37 Å above the electrode's highest atom. Our DFT code's own output counts t from the input's dielectric_boundary, midway between the two sides, and lacks that small part, so it prints another value.", "with_relaxed_ions": {"method": "r²SCAN+rVV10, on 7×5 k-points with 0.15 eV of Gaussian smearing. A charged sheet over the film draws in 3×10¹² electrons per cm², and the values come from a straight line through the potential's change in the film. The ions relax in its field, at 0 K, with the film free along its normal and in shear but clamped in its plane. Constant forces cancel those that the first relaxation left.", "program": "Our DFT code (PAW, 500 eV)", "known_error": "The permittivity was a median of 4% from measurements at room temperature, on 39 crystals, but four of the five measured above 30 came out 18 to 110% too high. The inverse capacitance failed its check, and in trials on about 40 stacks a thicker film, a tighter relaxation or an electrode's finer k-mesh moved it by up to 0.8 m²/F, but for one that then fell into another structure.", "errors_from_the_lines_bend_and_any_leak_alone": {"permittivity": 0.3, "inverse_capacitance_m2_per_F": 0.04}, "static_permittivity": 29.7, "inverse_interface_capacitance_m2_per_F": 0.3, "added_oxide_thickness_A": 0.1}, "with_frozen_ions": {"method": "r²SCAN+rVV10, on 7×5 k-points with 0.15 eV of Gaussian smearing. A charged sheet over the film draws in 3×10¹² electrons per cm², and the values come from a straight line through the potential's change in the film. The ions are frozen.", "program": "Our DFT code (PAW, 500 eV)", "known_error": "The permittivity was 5% too high on average, against 36 measured crystals. This inverse capacitance wasn't compared with measurements. A k-mesh twice as fine moved it by up to 0.3 m²/F on ten electrodes. VASP repeated it within 0.5 on five of the six stacks that had a value in both codes.", "errors_from_the_lines_bend_and_any_leak_alone": {"permittivity": 0.006, "inverse_capacitance_m2_per_F": 0.04}, "electronic_permittivity": 4.47, "inverse_interface_capacitance_m2_per_F": 0.4, "added_oxide_thickness_A": 0.1}, "bulk_crystal": {"method": "The dielectric response of the film's bulk crystal in r²SCAN+rVV10, along the film's normal, at 0 K and in a fixed cell", "program": "our DFT code", "known_error": "Against measurements, the electronic value was 5% too high on average (41 crystals). The static one was a median of 5% off (43), but up to 60% too high where a mode is soft, and over three times too high in rutile.", "pressure_at_this_lattice_GPa": 0.5, "static_permittivity": 29.5, "electronic_permittivity": 4.48}, "structure": {"about": "As relaxed above. The first 40 atoms are the film's.", "cell_in_the_plane_A": [[3.775, 0.0], [0.0, 5.338]], "symbols": "O La Al O O O La Al O O O La Al O O O La Al O O O La Al O O O La Al O O O La Al O O O La Al O O Pd Pd Pd Pd Pd Pd Pd Pd Pd Pd Pd Pd Pd Pd", "positions_A": "1.89 1.53 37.05; 0.00 2.51 36.12; 1.89 0.05 35.98; 0.00 5.09 36.14; 1.89 3.82 34.88; 1.89 1.10 34.52; 3.78 5.19 33.36; 1.89 2.56 33.38; 0.00 2.58 33.39; 1.89 1.32 31.93; 1.89 3.97 32.13; 0.00 2.55 30.70; 1.89 5.23 30.70; 0.00 5.22 30.70; 1.89 3.83 29.42; 1.89 1.16 29.29; 0.00 -0.12 28.02; 1.89 2.55 28.02; 0.00 2.56 28.02; 1.89 1.27 26.63; 1.89 3.94 26.74; 0.00 2.55 25.35; 1.89 -0.12 25.35; 0.00 -0.11 25.35; 1.89 3.83 24.08; 1.89 1.16 23.95; 0.00 -0.12 22.68; 1.89 2.56 22.68; 0.00 2.55 22.68; 1.89 1.30 21.25; 1.89 3.98 21.43; 3.78 2.54 20.02; 1.89 5.22 19.99; 3.78 -0.10 19.99; 1.89 3.75 18.84; 1.89 1.10 18.49; 0.00 -0.09 17.24; 1.89 2.63 17.41; 0.00 2.45 17.33; 1.89 4.14 16.37; 1.89 1.59 6.00; 0.00 2.92 7.37; 1.89 1.59 8.83; 0.00 2.92 10.26; 1.89 1.59 11.69; 0.00 2.88 13.12; 1.89 1.55 14.64; 1.89 4.26 6.00; 0.00 0.25 7.37; 1.89 4.26 8.83; 0.00 0.25 10.27; 1.89 4.26 11.71; 0.00 0.27 13.15; 1.89 4.22 14.38"}, "notes_on_the_results": {"warnings": ["In the film's middle, bonds have changed by 0.04 Å rms and the spacing by +0.2%. So it is no longer quite the named crystal."]}, "run_times": ["structure search with the learned potential PET-MAD and D3 (54 atoms): 125 s on 16 vCPUs (AMD EPYC).", "r²SCAN+rVV10 relaxation of the stack in our DFT code (54 atoms): 207 s on 16 vCPUs (AMD EPYC).", "r²SCAN+rVV10 gating of the stack with frozen ions in our DFT code (54 atoms): 188 s on 16 vCPUs (AMD EPYC).", "r²SCAN+rVV10 gating of the stack with relaxed ions in our DFT code (54 atoms): 949 s on 16 vCPUs (AMD EPYC).", "r²SCAN+rVV10 dielectric response of the bulk crystal in our DFT code (5 atoms): 20 s on 16 vCPUs (AMD EPYC)."]}